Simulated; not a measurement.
{"formula": "SmNi2As2", "space_group": "P4/nmm", "property": "orbital make-up of the electronic states", "method": {"name": "r²SCAN, with Löwdin's projections of the states", "program": "our DFT code", "known_error": "In our tests on 61 crystals, our DFT code and VASP agreed within 0.05 eV on a centre and 1 point on a share nine times in ten, but another choice of orbitals often changes a share by 10 to 60% of itself, and typically moves a centre by 0.1 eV, or by 0.3 for an early metal's d and 0.7 for a metal's p."}, "notes": ["Our DFT code projects the states on free atoms' orbitals, made orthogonal by Löwdin's method, and our own script averages over energy, so counts and shares are approximate.", "A shell's centre is the mean energy of the middle 80% of its filled states, over all its element's atoms, and its marks are the means around their 10% and 90% points. Its count includes its share of the bonds, so a formally empty shell has one too.", "Energies are from the Fermi level, and states are counted down to −12 eV, or −17 for Sm 5d, As 4s and As 4p. A shell may have gaps between its marks, so its centre is a mean and needn't be a level. Weight in a distant band can pull a mark far out, and the centre too.", "Densities of states are of both spins, and are converged to about 5%, except beside narrow peaks and in dips. Those at the Fermi level are averaged over about 0.1 eV, so beside a steep edge they take in its tail.", "The rest of the states lies in shells that aren't named, such as most elements' outer s, or in no orbital, as between the atoms. Most metals' empty p shells aren't projected on, so their neighbours' counts and shares take in part of that weight.", "The d shell of Sm is wide enough to take in part of the neighbours' states, so its weight in the filled states and at the Fermi level can be too high.", "The remaining notes are on the crystal's structure and ground state.", "Sm is calculated as trivalent, with its 4f electrons held in the core, so their moment and levels are left out. Its PAW file is pslibrary's, regenerated with an added f projector that was set by agreement with VASP."], "caution": "The crystal's structure or ground state is in some doubt; see the notes after the results.", "structure": {"origin_choice": 2, "cell": {"a": 4.17, "c": 9.323}, "sites": [["Sm", "2c", 0.25, 0.25, 0.2475], ["Ni", "2a", 0.75, 0.25, 0], ["Ni", "2c", 0.25, 0.25, 0.6182], ["As", "2b", 0.75, 0.25, 0.5], ["As", "2c", 0.25, 0.25, 0.8709]], "relaxed_in": "r²SCAN", "starting_structure": "a calculated one from the Materials Project"}, "values": {"filled_shells": {"Sm 5d": {"electrons_per_atom": 2.3, "centre_eV": null, "lower_mark_eV": null, "upper_mark_eV": -0.6}, "Ni 3d": {"electrons_per_atom": 8.9, "centre_eV": -2.22, "lower_mark_eV": -4.2, "upper_mark_eV": -0.9}, "As 4s": {"electrons_per_atom": 1.6, "centre_eV": -12.0, "lower_mark_eV": -13.5, "upper_mark_eV": -6.8}, "As 4p": {"electrons_per_atom": 3.7, "centre_eV": -4.45, "lower_mark_eV": -6.6, "upper_mark_eV": -1.4}}, "states_at_the_fermi_level_per_eV_per_atom": 0.33, "mean_states_per_eV_per_atom_in_ranges_from_the_fermi_level": {"−1.5 to 0 eV": 0.69, "−0.3 to 0 eV": 0.39, "0 to 0.3 eV": 0.34, "0 to 1.5 eV": 0.3}, "shares_at_the_fermi_level_percent": {"Ni 3d": 50, "As 4p": 25, "Sm 5d": 18, "As 4s": 2, "the rest": 5}, "states_at_the_fermi_level_per_eV_per_atom_of_its_element": {"Sm 5d": 0.3, "Ni 3d": 0.42, "As 4s": 0.021, "As 4p": 0.2}}, "ground_state": {"method": "r²SCAN", "program": "our DFT code", "energy_above_hull_meV_per_atom": 6, "magnetic_order_without_4f_moments": "none"}, "notes_on_the_results": {"notes": ["Part of Sm 5d lies far down, among the s bands, which pull its lower mark down to −9.6 eV, and can pull its centre too, which comes out at −3.21 eV, so neither is given as a value.", "Within 1.5 eV of the Fermi level the density of states, per eV and atom and averaged over about 0.1 eV, is highest (1.37) at the lower end of that range. Within 1.5 eV of the Fermi level it is lowest (0.19) at +1.20 eV.", "The remaining notes are on the crystal's structure and ground state.", "Learned potentials relaxed some other structures of this formula and put them higher, and DFT didn't calculate them, so one may still be lower."]}, "run_times": {"this_property": ["Our DFT code, r²SCAN single point with density of states (10 atoms, 324 k-points, 1,792-point k-mesh for the density of states): 26 s on 16 vCPUs (AMD EPYC)."]}}